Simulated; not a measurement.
{"formula": "Cu2HgSiTe3Se", "space_group": "Cm", "property": "point defect", "of": {"defect": "Li on Hg's site"}, "method": {"name": "r²SCAN+rVV10 supercell at one k-point, searched from several starting structures in PBEsol, corrected for its size, and set against HSE06's band edges", "program": "VASP 6.6.1, with our DFT code for the band edges and the permittivity, and pydefect 0.10.1 for the correction", "known_error": "Twenty-four acceptors' levels were 0.26 eV from measured ones on average, and mostly too deep; formation energies were 0.5 eV off for Schottky and Frenkel pairs, nearly all in halides, and a like calculation of neutral oxygen vacancies was 0.8 eV off."}, "notes": ["Charges from +1 to −1 were calculated, in a supercell of 48 atoms whose images lie 11.1 Å apart. There, at one mean-value k-point, away from Γ, VASP relaxed eight defect structures with PBEsol, and then, with r²SCAN+rVV10, the best at each charge that the defect held. A relaxation stops, often at its first step in the second functional, once it is predicted to gain under 4 meV more in the first or 8 meV in the second, and that gain is counted. One that runs out of steps may have up to 50 meV left. The size correction (after Kumagai and Oba) uses a static permittivity of 12.6 to 16.6 by axis, from our DFT code's perturbation theory with r²SCAN. That functional gives this crystal a direct gap of only 0.27 eV, so the permittivity is a rough one, from a coarse k-mesh that avoids the points of high symmetry.", "Only the nearest neighbours are listed, so longer bonds may be left out.", "The remaining notes are on the crystal's structure and ground state.", "r²SCAN+rVV10 puts Cu's and Ag's filled d levels too high, so such a compound's gap is typically 0.6 to 1.1 eV too narrow, and can close.", "With spin–orbit coupling a gap in r²SCAN+rVV10 is usually too narrow, so it needn't be nearer the real one than the gap without."], "values": {"host_band_gap_eV": 0.7, "stable_charges": [0, -1], "transition_levels": [{"charges": "0/-1", "above_valence_band_eV": 0.02, "below_conduction_band_eV": 0.68, "kind": "shallow acceptor"}], "formation_energy_with_fermi_level_at_valence_band_top_eV": {"0": 0.55, "-1": 0.57}, "formation_energy_with_fermi_level_in_mid_gap_eV": 0.21, "growth_for_these_energies": {"favours_the_defect": "most", "chemical_potentials_from_elements_at_0_K_eV": {"Li": -1.93, "Hg": -0.19}, "in_equilibrium_with": ["the phases into which the crystal would decompose, in its place", "solid Cu₄Si from our own calculations", "solid Cu₇Te₄ from OQMD", "solid HgTe from the Materials Project", "solid SiSe₂ (structure by analogy)", "solid Cu₃SiTe₄ from Alexandria", "solid Li₄SiSe₄ from our own calculations"]}}, "structure": {"cell": {"a": 8.51, "b": 8.543, "c": 7.121, "beta": 126.05}, "sites": [["Cu", "4b", 0, 0.2365, 0], ["Hg", "2a", 0.5011, 0, 0.4891], ["Si", "2a", 0.0069, 0, 0.4757], ["Te", "2a", 0.6368, 0, 0.2091], ["Te", "4b", 0.1328, 0.2275, 0.7585], ["Se", "2a", 0.0989, 0, 0.2275]], "relaxed_in": "r²SCAN+rVV10", "starting_structure": "a calculated one from the Open Quantum Materials Database"}, "ground_state": {"method": "r²SCAN+rVV10", "program": "our DFT code", "energy_above_hull_meV_per_atom": 23, "magnetic_order": "none"}, "notes_on_the_results": {"notes": ["Aligned by the mean electrostatic potential, HSE06's valence-band top lies 0.43 eV below r²SCAN+rVV10's, and its conduction-band bottom 0.14 eV above r²SCAN+rVV10's, whose gap is 0.14 eV with the supercell's settings. Spin–orbit coupling is left out, and may narrow that gap by up to a few tenths of an eV. Unless it is said below, a deep level stays put while those edges move, so its depth changes by that edge's shift.", "The level (0/−1) is shallow: no deeper state of its hole was found by a search that began in PBEsol, and a hydrogen-like model with a calculated band mass of 0.34 free-electron masses binds it by roughly 0.021 eV.", "At a charge of −1, it has 1 Se at 2.55 Å and 3 Te at 2.74 to 2.80 Å, where Hg had 1 Se at 2.77 Å and 3 Te at 2.80 to 2.83 Å, and lies 0.3 Å off the site.", "These energies put the crystal 23 meV per atom above its competing phases of other formulas, which is within the functional's error, so it is taken as level with them, which narrows the chemical potentials' range or fixes them.", "With the Fermi level less than 0.14 eV below the conduction-band bottom its energy is below zero, so it would form until it had pushed the Fermi level back."]}, "run_times": {"this_property": ["Our DFT code, r²SCAN single point, 2 runs (8 atoms): 12 s (48 k-points) and 28 s (200 k-points) on 4 vCPUs (AMD EPYC).", "Our DFT code, r²SCAN single point with band energies (8 atoms, 5×5×5 k-mesh, bands at 172 k-points): 15 s on 16 vCPUs (AMD EPYC).", "Our DFT code, r²SCAN single point with band energies, 3 runs (8 atoms): from 11 s (100 k-points, bands at 4 k-points) to 20 s (5×5×5 k-mesh, bands at 5 k-points) on 4 vCPUs, summing to 51 s.", "Our DFT code, HSE06 single point with band energies, 2 runs (8 atoms, 75 k-points): 2.1 min (bands at 2 k-points) and 2.1 min (bands at 5 k-points) on 16 vCPUs (AMD EPYC).", "Our DFT code, HSE06 single point (8 atoms, 75 k-points): 81 s on 16 vCPUs (AMD EPYC).", "Our DFT code, r²SCAN DFPT permittivity and Born charges with their ground state (8 atoms, 45 k-points): 13 min on 4 vCPUs (Intel Xeon 6975P-C).", "Our DFT code, r²SCAN DFPT Γ-point phonons with their ground state (8 atoms, 45 k-points): 39 min on 4 vCPUs (AMD EPYC 9R45).", "pydefect, finite-size charge corrections, 7 runs: 2 to 3 s each on 4 vCPUs (AMD EPYC), summing to 18 s.", "Its runs, timed or not, include those on the perfect crystal, and any on an element, but not those behind its hull of competing phases."]}}